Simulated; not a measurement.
{"formula": "Fe2P", "space_group": "Pnma", "property": "plasma frequency and Fermi velocity", "method": {"name": "r²SCAN", "program": "The DFT code and BoltzTraP2 26.3.1", "known_error": "In our tests on 28 metals, its plasma frequencies missed the measured ones by 13% in the median and were mostly too high, most of all in the magnets Fe and FeSn, at 1.7 and 2.6 times the measured."}, "notes": ["BoltzTraP2 interpolated the bands from 660 irreducible k-points. The sums over the Fermi surface are at 300 K, without spin–orbit coupling. The plasma frequency is Drude's, unscreened. All electrons are taken to have one mean free path λ, which isn't calculated. Correlations that make electrons heavier are left out.", "These are the figures of the magnetic order that is given, and can change much with that order.", "The remaining notes are on the crystal's structure and ground state.", "r²SCAN puts the magnetic metals Cr, Fe and Co too low in energy beside many of their compounds, so one that has been made can seem unstable, most of all where that element is among its competing phases.", "r²SCAN can give a metal moments that are too large, or that the real one lacks, and can choose the wrong order."], "structure": {"cell": {"a": 5.948, "b": 3.422, "c": 6.542}, "sites": [["Fe", "4c", 0.0226, 0.25, 0.1642], ["Fe", "4c", 0.146, 0.25, 0.5665], ["P", "4c", 0.278, 0.25, 0.8739]], "relaxed_in": "r²SCAN", "starting_structure": "a calculated one from the Materials Cloud three-dimensional crystals database, as copied in the data set Massive Atomic Diversity"}, "values": {"plasma_frequency_eV": 1.55, "rms_fermi_velocity_1e5_m_per_s": 2.11, "resistivity_times_mean_free_path_1e-16_ohm_m2": 51.0, "lowest_plasma_frequency_eV": 1.52, "highest_plasma_frequency_eV": 1.57, "resistivity_times_mean_free_path_along_best_axis_1e-16_ohm_m2": 48.6, "resistivity_times_mean_free_path_along_worst_axis_1e-16_ohm_m2": 55.0, "spin_polarisation_of_current_percent": 36}, "ground_state": {"method": "r²SCAN", "program": "dft", "energy_above_hull_meV_per_atom": 7, "magnetic_order": "ferromagnetic"}, "notes_on_the_results": {"notes": ["The plasma frequency is 1.57 eV along c, 1.55 along a and 1.52 along b, with a root mean square of 1.55.", "The resistivity times λ is 48.6 × 10⁻¹⁶ Ω m² along b, 49.8 along c and 55.0 along a, with a harmonic mean of 51.0.", "The mean plasma frequency is 1.28 eV for the majority spin and 0.87 eV for the minority spin, which add in squares. In these sums the two spins have 0.06 and 0.17 states per eV and atom, with root-mean-square velocities of 3.55 and 1.37 × 10⁵ m/s. With one relaxation time, the current's spin polarisation is 36%, in favour of the majority spin."]}, "run_times": {"this_property": ["r²SCAN single point with band energies, 6 runs (12 atoms, 660 k-points, spin-polarised): from 32 s (bands at 270 k-points) to 1.8 min (bands at 330 k-points) on 16 vCPUs, summing to 5.3 min.", "BoltzTraP2, band interpolation and Boltzmann transport, 3 runs (12 atoms, 16 bands): from 6 s (112 irreducible k-points) to 8 s (660 irreducible k-points) on 4 vCPUs (AMD EPYC), summing to 21 s.", "Together these used 86 vCPU-minutes."]}}